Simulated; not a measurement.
{"formula": "AuSe4S2Cl2", "space_group": "P-1", "property": "effective masses", "method": {"name": "r²SCAN+rVV10 without spin–orbit coupling or phonons, as the bare bands' conductivity masses, averaged over each edge's carriers at 300 K", "program": "The DFT code and BoltzTraP2 26.3.1"}, "notes": ["A carrier's mass is the harmonic mean over directions.", "The distance to the next band is the least at one k-point, among the states within 0.1 eV of the edge.", "The moments are held in their order, which a real crystal may have lost at 300 K. Another order, even of nearly the same energy, can halve or double a heavy mass.", "The remaining notes are on the crystal's structure and ground state.", "Without a U, the gap in r²SCAN+rVV10 of a compound with moments on an open d shell can be several times too narrow.", "r²SCAN+rVV10 can choose the wrong magnetic order, or give one to a crystal that really has none."], "caution": "Some of these results are doubtful; see the notes after them.", "structure": {"cell": {"a": 4.227, "b": 7.592, "c": 7.885, "alpha": 67.12, "beta": 81.92, "gamma": 85.85}, "sites": [["Au", "1a", 0, 0, 0], ["Se", "2i", 0.1467, 0.2356, 0.4726], ["Se", "2i", 0.198, 0.7232, 0.2748], ["S", "2i", -0.0305, 0.4809, 0.2449], ["Cl", "2i", 0.4035, 0.8829, 0.8136]], "relaxed_in": "r²SCAN+rVV10", "starting_structure": "a calculated one, made by putting other elements into a structure from the Materials Project or the Crystallography Open Database and relaxing it with the learned potential PET-OMat"}, "values": {"electron_mass_mₑ": 3.3, "electron_masses_by_direction_mₑ": {"at 21° from [1−1−1]": 2.1, "at 4° from [01−1]": 2.7, "at 33° from a": 18}, "electron_density_of_states_mass_mₑ": 4.4, "effective_density_of_conduction_states_at_300_K_per_cm3": 2.3e+20, "distance_to_the_next_conduction_band_of_its_spin_eV": 0.91, "hole_mass_mₑ": 5.4, "hole_masses_by_direction_mₑ": {"at 20° from the normal to the ab plane": 3.2, "at 14° from [1−10]": 5.7, "at 28° from [110]": 15}, "hole_density_of_states_mass_mₑ": 8.9, "effective_density_of_valence_states_at_300_K_per_cm3": 6.7e+20, "distance_to_the_next_valence_band_of_its_spin_eV": 0.46}, "ground_state": {"method": "r²SCAN+rVV10", "program": "dft", "energy_above_hull_meV_per_atom": 67, "magnetic_order": "antiferromagnetic"}, "notes_on_the_results": {"notes": ["The gap of these bands, 0.40 eV, is well under HSE06's, 1.05, so their edges may be other states than the real ones, or have other shapes.", "The magnetic cell is twice as large as the crystal's primitive cell. That folds the bands, so the next band can be the same one, brought from another wavevector."], "on_the_method": {"known_error": "We have no test on magnets or on bands as narrow as its electrons' and holes', whose masses depend strongly on the functional, and whose real carriers often hop as small polarons."}}, "run_times": {"this_property": ["r²SCAN+rVV10 single point with band energies, 6 runs (18 atoms, 100 k-points, spin-polarised): from 42 s (bands at 1 k-point) to 2.9 min (bands at 320 k-points) on 16 vCPUs (Intel Xeon), summing to 9.8 min.", "BoltzTraP2, band interpolation and Boltzmann transport (18 atoms, 4 bands, 565 irreducible k-points): 5 s on 4 vCPUs (AMD EPYC).", "Together these used 2.6 vCPU-hours."]}}